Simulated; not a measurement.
{"formula": "Y4AuC2S", "space_group": "P-6m2", "property": "orbital make-up of the electronic states", "method": {"name": "r²SCAN, with Löwdin's projections of the states", "program": "our DFT code", "known_error": "In our tests on 61 crystals, our DFT code and VASP agreed within 0.05 eV on a centre and 1 point on a share nine times in ten, but another choice of orbitals often changes a share by 10 to 60% of itself, and typically moves a centre by 0.1 eV, or by 0.3 for an early metal's d and 0.7 for a metal's p."}, "notes": ["Our DFT code projects the states on free atoms' orbitals, made orthogonal by Löwdin's method, and our own script averages over energy, so counts and shares are approximate.", "A shell's centre is the mean energy of the middle 80% of its filled states, over all its element's atoms, and its marks are the means around their 10% and 90% points. Its count includes its share of the bonds, so a formally empty shell has one too.", "Energies are from the Fermi level, and states are counted down to −12 eV, or −17 for Y 4d, C 2p and S 3p. A shell may have gaps between its marks, so its centre is a mean and needn't be a level. Weight in a distant band can pull a mark far out, and the centre too.", "Densities of states are of both spins, and are converged to about 5%, except beside narrow peaks and in dips. Those at the Fermi level are averaged over about 0.1 eV, so beside a steep edge they take in its tail.", "The rest of the states lies in shells that aren't named, such as most elements' outer s, or in no orbital, as between the atoms. Most metals' empty p shells aren't projected on, so their neighbours' counts and shares take in part of that weight.", "The d shell of Y is wide enough to take in part of the neighbours' states, so its weight in the filled states and at the Fermi level can be too high.", "These states are calculated without spin–orbit coupling, which would split Au 5d."], "values": {"filled_shells": {"Y 4d": {"electrons_per_atom": 1.9, "centre_eV": null, "lower_mark_eV": null, "upper_mark_eV": -0.9}, "Au 5d": {"electrons_per_atom": 9.6, "centre_eV": -5.12, "lower_mark_eV": -5.5, "upper_mark_eV": -4.3}, "C 2p": {"electrons_per_atom": 3.4, "centre_eV": -1.8, "lower_mark_eV": -2.7, "upper_mark_eV": -1.4}, "S 3p": {"electrons_per_atom": 4.7, "centre_eV": -4.12, "lower_mark_eV": -5.1, "upper_mark_eV": -2.7}}, "states_at_the_fermi_level_per_eV_per_atom": 0.39, "mean_states_per_eV_per_atom_in_ranges_from_the_fermi_level": {"−1.5 to 0 eV": 0.36, "−0.3 to 0 eV": 0.31, "0 to 0.3 eV": 0.58, "0 to 1.5 eV": 0.46}, "shares_at_the_fermi_level_percent": {"Y 4d": 77, "C 2p": 4, "Au 5d": 1, "S 3p": 1, "the rest": 16}, "states_at_the_fermi_level_per_eV_per_atom_of_its_element": {"Y 4d": 0.61, "Au 5d": 0.042, "C 2p": 0.068, "S 3p": 0.029}}, "structure": {"cell": {"a": 3.707, "c": 13.335}, "sites": [["Y", "2g", 0, 0, 0.3596], ["Y", "2h", "1/3", "2/3", 0.1597], ["Au", "1a", 0, 0, 0], ["C", "2i", "2/3", "1/3", 0.2578], ["S", "1d", "1/3", "2/3", 0.5]], "relaxed_in": "r²SCAN", "starting_structure": "a calculated one from the Open Quantum Materials Database"}, "ground_state": {"method": "r²SCAN", "program": "our DFT code", "energy_above_hull_meV_per_atom": 57, "magnetic_order": "none"}, "notes_on_the_results": {"notes": ["Part of Y 4d lies far down, among the s bands, which pull its lower mark down to −8.5 eV, and can pull its centre too, which comes out at −3.05 eV, so neither is given as a value.", "Within 1.5 eV of the Fermi level the density of states, per eV and atom and averaged over about 0.1 eV, is highest (2.16) at the lower end of that range. Unaveraged, it is under 0.002, as in a gap or a very light band, from about −1.08 to −0.58 eV."]}, "run_times": {"this_property": ["Our DFT code, r²SCAN single point with density of states (8 atoms, 363 k-points, 2,000-point k-mesh for the density of states): 51 s on 4 vCPUs (AMD EPYC)."]}}